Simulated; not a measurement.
{"formula": "MnCu3", "space_group": "I4/mmm", "property": "surface energy and work function", "of": {"face": "(1 1 2)", "termination": "MnCu3, with MnCu3 at 2.11 Å beneath it as cut"}, "method": {"name": "r²SCAN on a slab", "program": "dft", "known_error": "In our r²SCAN tests on four faces of Fe and Ni, work functions were 0.25 to 1.0 eV too low, and Fe's mean surface energy matched measurement; other magnets' are untested."}, "notes": ["The slab was started in the crystal's magnetic order, and no other was tried at the face.", "The surface stress is rough: in our test on one face of a metal, it went from 0.8 to 1.9 N/m with the mesh and the thickness.", "The moments are sizes, for each element's outermost atoms, however deep those lie. Each is within a sphere whose radius is about 0.4 of its atom's shortest bond, so a change in that bond at the face changes the value by that alone.", "The cut breaks 25.9 Cu–Cu (2.57 to 2.59 Å) and 25.9 Mn–Cu (2.57 to 2.59 Å) bonds per nm², for the two new faces together.", "The slab is bare and stoichiometric. A learned potential (PET-OMat) chose its cut and starting positions, from which r²SCAN relaxed it. A reconstruction may have been missed, and no other thickness was tried.", "The remaining notes are on the crystal's structure and ground state.", "r²SCAN can give a metal moments that are too large, or that the real one lacks, and can choose the wrong order."], "values": {"surface_energy_J_per_m2": 1.58, "work_function_eV": 4.64, "tensile_surface_stress_averaged_over_directions_N_per_m": 1.6, "outer_atoms_move_out_from_slab_middle_A": {"Cu": -0.06, "Mn": 0.09}, "moment_within_spheres_of_topmost_atoms_μB": {"Mn": 4.09}, "their_moment_within_spheres_in_the_crystal_μB": {"Mn": 3.87}}, "structure": {"cell": {"a": 3.641, "c": 7.394}, "sites": [["Mn", "2a", 0, 0, 0], ["Cu", "2b", 0, 0, 0.5], ["Cu", "4d", 0, 0.5, 0.25]], "relaxed_in": "r²SCAN", "starting_structure": "a calculated one from the Alexandria database", "slab": {"atoms": 20, "thickness_A": 10.6, "surface_cell": {"a": 4.51, "b": 5.15, "gamma": 90.0}}}, "ground_state": {"method": "r²SCAN", "program": "dft", "energy_above_hull_meV_per_atom": 12, "magnetic_order": "ferromagnetic"}, "run_times": {"this_property": ["The learned potential PET-OMat, first guess at the structure, which DFT may not use (4 atoms): 12 s on 4 vCPUs (AMD EPYC).", "The learned potential PET-OMat, screening and relaxations of candidate slabs, 3 runs (at most 96 atoms): from 18 s (1 face) to 2.0 min (13 faces) on 16 vCPUs, summing to 2.8 min.", "r²SCAN relaxation in a fixed cell, 5 runs (spin-polarised, cell with vacuum, 4 steps): from 21 s (12 atoms, 100 k-points) to 2.6 min (32 atoms, 48 k-points) on 16 vCPUs (AMD EPYC), summing to 5.8 min.", "r²SCAN single point, 7 runs (spin-polarised): from 26 s (12 atoms, 225 k-points, cell with vacuum) to 3.2 min (32 atoms, 96 k-points, cell with vacuum) on 16 vCPUs (AMD EPYC), summing to 8.7 min.", "r²SCAN single point, 3 runs (4 atoms, spin-polarised): from 55 s (4,050 k-points) to 94 s (4,092 k-points) on 4 vCPUs (AMD EPYC), summing to 3.5 min.", "Together these used 4.9 vCPU-hours.", "These runs were for 5 cuts of its faces together."]}}